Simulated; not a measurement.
{"formula": "BaCu2(PO4)2", "space_group": "P-1", "property": "band gap and magnetic moments under pressure", "method": {"name": "r²SCAN, from cells of slightly less and more volume with the shape and atoms relaxed, at 0 K", "program": "dft", "known_error": "In our tests of r²SCAN on nine mostly stiff crystals without moments, the gap's dE/d ln V was on average 1.0 eV from the measured one and its dE/dP 7 meV per GPa, though a soft crystal's error per GPa can be many times that, and those tests say nothing of a magnet's slopes."}, "notes": ["The remaining notes are on the crystal's structure and ground state.", "r²SCAN can choose the wrong magnetic order, or give one to a crystal that really has none."], "caution": "Some of these results are doubtful; see the notes after them.", "values": {"gap_slope_with_pressure_meV_per_GPa": null, "gap_slope_with_log_volume_eV": null, "least_direct_gap_slope_with_log_volume_eV": -0.13, "log_moment_slope_with_log_volume": -0.17, "hydrostatic_bulk_modulus_GPa": 55.8}, "structure": {"cell": {"a": 9.228, "b": 9.326, "c": 10.51, "alpha": 107.01, "beta": 101.34, "gamma": 115.26}, "sites": [["Ba", "2i", 0.2269, 0.2547, 0.0271], ["Ba", "2i", 0.2595, 0.2578, 0.5024], ["Cu", "2i", 0.0137, 0.6611, 0.3051], ["Cu", "2i", 0.1434, 0.7984, 0.8128], ["Cu", "2i", 0.4204, 0.7473, 0.209], ["Cu", "2i", 0.4689, 0.8122, 0.6973], ["P", "2i", 0.21, 0.924, 0.1422], ["P", "2i", 0.2115, 0.9282, 0.6301], ["P", "2i", 0.2903, 0.555, 0.3652], ["P", "2i", 0.3016, 0.5801, 0.8734], ["O", "2i", 0.0681, 0.7918, 0.1678], ["O", "2i", 0.0606, 0.8456, 0.4885], ["O", "2i", 0.1317, 0.9146, 0.9931], ["O", "2i", 0.1459, 0.3643, 0.3014], ["O", "2i", 0.1415, 0.603, 0.84], ["O", "2i", 0.159, 0.9909, 0.7572], ["O", "2i", 0.2258, 0.392, 0.7576], ["O", "2i", 0.2334, 0.6849, 0.3552], ["O", "2i", 0.2451, 0.7867, 0.6593], ["O", "2i", 0.2878, 0.1171, 0.2514], ["O", "2i", 0.3427, 0.5722, 0.0197], ["O", "2i", 0.3775, 0.914, 0.1603], ["O", "2i", 0.3691, 0.0722, 0.6251], ["O", "2i", 0.4143, 0.572, 0.2802], ["O", "2i", 0.3992, 0.6078, 0.522], ["O", "2i", 0.459, 0.7178, 0.8652]], "relaxed_in": "r²SCAN", "starting_structure": "a calculated one from the Materials Project"}, "ground_state": {"method": "r²SCAN", "program": "dft", "energy_above_hull_meV_per_atom": 18, "band_gap_eV": 1.42, "magnetic_order": "ferrimagnetic"}, "notes_on_the_results": {"notes": ["With 2% less and more volume (steps of 0.02 in ln V), and the shape and atoms relaxed, in the same magnetic order, the pressure changes by +1.15 and −1.08 GPa, which is a bulk modulus of 55.8 GPa. Each 1% of volume changes a by 0.45%, b by 0.38% and c by 0.24%, and the angles too.", "The r²SCAN gap changes by +5 meV when squeezed and by −33 meV when stretched. Those make no single slope. The squeezed side alone gives a dE/d ln V of −0.24 eV and the stretched side −1.67, and neither counts as a result.", "The least direct gap changes by +5 meV when squeezed and by −1 meV when stretched, so its dE/d ln V is −0.13 eV and its dE/dP is 2.4 meV per GPa. The two sides differ, so that slope is rough.", "The integral of the spin density's size, which is 0.15 μB per atom, changes by +0.35% when squeezed and by −0.34% when stretched, so d ln m/d ln V is −0.17.", "A slope of under 1 eV in the volume is within the method's error, so even its sign is unsure.", "The remaining notes are on the crystal's structure and ground state.", "Its opposed Cu moments are equal, as in an antiferromagnet, and it counts as ferrimagnetic only because no symmetry relates their sites.", "Without a U, the gap in r²SCAN of a compound with moments on an open d shell can be several times too narrow."]}, "run_times": {"this_property": ["r²SCAN relaxation in a fixed cell, 9 runs (52 atoms, 4×4×4 k-mesh, spin-polarised): from 2.5 min (3 steps) to 4.8 min (6 steps) on 16 vCPUs (AMD EPYC), summing to 34 min.", "r²SCAN single point with band energies, 3 runs (52 atoms, 4×4×4 k-mesh, bands at 66 k-points, spin-polarised): 1.9 to 2.6 min each on 16 vCPUs (AMD EPYC), summing to 7.1 min.", "Together these used 11 vCPU-hours."]}}